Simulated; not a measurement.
{"formula": "La2MgRh3Si4", "space_group": "P-4m2", "property": "plasma frequency and Fermi velocity", "method": {"name": "r²SCAN", "program": "The DFT code and BoltzTraP2 26.3.1", "known_error": "In our tests on 28 metals, its plasma frequencies missed the measured ones by 13% in the median and were mostly too high, most of all in the magnets Fe and FeSn, at 1.7 and 2.6 times the measured."}, "notes": ["BoltzTraP2 interpolated the bands from 276 irreducible k-points. The sums over the Fermi surface are at 300 K, without spin–orbit coupling. The plasma frequency is Drude's, unscreened. All electrons are taken to have one mean free path λ, which isn't calculated. Correlations that make electrons heavier are left out."], "values": {"plasma_frequency_eV": 3.79, "rms_fermi_velocity_1e5_m_per_s": 4.17, "resistivity_times_mean_free_path_1e-16_ohm_m2": 15.1, "lowest_plasma_frequency_eV": 2.2, "highest_plasma_frequency_eV": 4.38, "resistivity_times_mean_free_path_along_best_axis_1e-16_ohm_m2": 11.8, "resistivity_times_mean_free_path_along_worst_axis_1e-16_ohm_m2": 35.0}, "structure": {"cell": {"a": 4.239, "c": 10.257}, "sites": [["La", "2g", 0, 0.5, 0.2606], ["Mg", "1a", 0, 0, 0], ["Rh", "1b", 0.5, 0.5, 0], ["Rh", "2g", 0, 0.5, 0.6159], ["Si", "1c", 0.5, 0.5, 0.5], ["Si", "1d", 0, 0, 0.5], ["Si", "2g", 0, 0.5, 0.8533]], "relaxed_in": "r²SCAN", "starting_structure": "a calculated one from the Alexandria database"}, "ground_state": {"method": "r²SCAN", "program": "dft", "energy_above_hull_meV_per_atom": 85, "magnetic_order": "none"}, "notes_on_the_results": {"notes": ["The plasma frequency is 4.38 eV in the ab plane and 2.20 along c, with a root mean square of 3.79. On their own k-mesh, these sums have 0.58 states per eV and atom at the Fermi level.", "The resistivity times λ is 11.8 × 10⁻¹⁶ Ω m² in the ab plane and 35.0 along c, with a harmonic mean of 15.1."]}, "run_times": {"this_property": ["r²SCAN single point with band energies (10 atoms, 256 k-points, bands at 50 k-points): 13 s on 4 vCPUs (AMD EPYC).", "r²SCAN single point with band energies, 4 runs (10 atoms, 256 k-points): from 10 s (bands at 126 k-points) to 16 s (bands at 320 k-points) on 16 vCPUs (AMD EPYC), summing to 51 s.", "BoltzTraP2, band interpolation and Boltzmann transport, 3 runs (10 atoms, 8 bands): from 4 s (50 irreducible k-points) to 5 s (276 irreducible k-points) on 4 vCPUs (Intel Xeon), summing to 13 s.", "Together these used 15 vCPU-minutes."]}}